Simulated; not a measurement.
{"formula": "Sr5Pb4", "space_group": "Pnma", "property": "electric field gradients and quadrupole couplings", "method": {"name": "r²SCAN", "program": "dft", "known_error": "In our tests on 74 crystals, none a known magnet or with a U, 83 quadrupole couplings lay typically 10% from the measured ones, but small ones can be far off, and in four salts with nearly degenerate d orbitals Fe's Mössbauer splittings were mostly 1.6 to 3 times too large."}, "notes": ["The gradients are for atoms at rest. Vzz is the tensor's principal value of largest size. A coupling is the size of eQVzz/h, for the isotope's tabulated quadrupole moment Q (Stone, IAEA, INDC(NDS)-0833, 2021). A site's number counts its element's sites in the structure's order.", "Spin–orbit coupling is left out, which can move the gradients at and beside Pb. In our tests it moved some heavy elements' by next to nothing, and Bi's in Bi₂Se₃ by over half.", "We haven't compared a gradient at Pb1, Pb2 and Pb3 with measurement, so the known error doesn't cover it.", "The gradients are those of the magnetic state, whose order, uneven filling of the orbitals or slight distortion can give a site a gradient or an asymmetry that the structure's symmetry forbids. Where it makes a site's atoms differ, the largest is given. An NQR line leaves out the hyperfine field of that order, which would split it."], "caution": "Some of these results are doubtful; see the notes after them.", "structure": {"cell": {"a": 8.539, "b": 17.548, "c": 9.039}, "sites": [["Sr", "4c", 0.1515, 0.25, 0.0066], ["Sr", "8d", -0.0156, 0.0954, 0.3179], ["Sr", "8d", 0.1783, 0.621, 0.1704], ["Pb", "4c", 0.0249, 0.25, 0.608], ["Pb", "4c", 0.2679, 0.25, 0.3648], ["Pb", "8d", 0.1607, 0.0415, 0.9732]], "relaxed_in": "r²SCAN", "starting_structure": "a calculated one from the Materials Project"}, "values": {"sites": {"Sr1": {"Vzz_1e21_V_per_m2": 1.6, "asymmetry": 0.4, "Vzz_axis": "at 71° to its shortest bond (to Pb)", "isotope": "87Sr", "quadrupole_coupling_size_MHz": 11.8, "highest_NQR_line_MHz": 1.94}, "Sr2": {"Vzz_1e21_V_per_m2": 3.24, "asymmetry": 0.33, "Vzz_axis": "towards a neighbouring Pb", "isotope": "87Sr", "quadrupole_coupling_size_MHz": 23.9, "highest_NQR_line_MHz": 3.95}, "Sr3": {"Vzz_1e21_V_per_m2": -2.7, "asymmetry": 0.41, "Vzz_axis": "at 34° to its shortest bond (to Pb)", "isotope": "87Sr", "quadrupole_coupling_size_MHz": 19.9, "highest_NQR_line_MHz": 3.27}, "Pb1": {"Vzz_1e21_V_per_m2": 18.1, "asymmetry": 0.67}, "Pb2": {"Vzz_1e21_V_per_m2": 33.8, "asymmetry": 0.37}, "Pb3": {"Vzz_1e21_V_per_m2": 33.7, "asymmetry": 0.89}}}, "ground_state": {"method": "r²SCAN", "program": "dft", "energy_above_hull_meV_per_atom": 29, "magnetic_order": "ferromagnetic", "kind_of_order_is_decided_in_this_method": false}, "notes_on_the_results": {"notes": ["At Pb1, Pb2 and Pb3, a coarser mesh of k-points may change the gradient by up to a quarter, or by 0.04 × 10²¹ V/m² where it is small.", "Where the asymmetry is near 1, Vzz's sign and axis say little.", "The remaining notes are on the crystal's structure and ground state.", "The magnetic order is undecided, since a rougher run with opposed spins, which are slight within the atomic spheres, ended near or below parallel spins and wasn't followed up. DFT often gives a metal weak moments that the real one lacks, so this one's may not be real.", "Spin–orbit coupling takes the ground state's density of states at the Fermi level from 0.70 to 0.85 per eV per atom. So large a change may come from a sharp peak, and is then unreliable."]}, "run_times": {"this_property": ["r²SCAN single point with electric field gradients, 2 runs (36 atoms, spin-polarised): 3.5 min (48 k-points) and 6.2 min (72 k-points) on 16 vCPUs (Intel Xeon)."]}}